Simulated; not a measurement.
{"formula": "AgHgAsS3", "space_group": "Cc", "property": "surface energy and band edges", "of": {"face": "(0 1 0)", "termination": "S, with Hg at 1.18 Å beneath it as cut"}, "method": {"name": "r²SCAN on a slab, with HSE06 for the band edges that are marked so", "program": "dft", "known_error": "In our tests on ten faces, ionisation energies were on average 0.4 eV off in HSE06 and 0.8 in r²SCAN, and up to 1.1 and 1.7 too low (MgO), and seven faces' affinities 0.3 and 0.4 eV off on average, and up to 0.9 and 1.2; the surface energy is untested."}, "notes": ["The band edges are the crystal's own, and leave out the face's states in the gap.", "The cut isn't flat, but goes round some atoms.", "The cut breaks 8.3 Hg–S (2.78 to 2.84 Å) and 4.2 Ag–S (2.95 Å) bonds per nm², besides 4.2 Ag–S (3.31 Å) contacts, for the two new faces together.", "The slab is bare and stoichiometric. A learned potential (PET-OMat) chose its cut and starting positions, from which r²SCAN relaxed it, with its middle held. A reconstruction may have been missed.", "The values leave out spin–orbit coupling.", "The remaining notes are on the crystal's structure and ground state.", "r²SCAN puts Cu's and Ag's filled d levels too high, so such a compound's gap is typically 0.6 to 1.1 eV too narrow, and can close."], "structure": {"cell": {"a": 6.701, "b": 11.339, "c": 7.848, "beta": 114.13}, "sites": [["Ag", "4a", 0, 0.0195, 0], ["Hg", "4a", 0.0231, 0.3189, 0.5332], ["As", "4a", 0.0278, 0.3528, 0.0485], ["S", "4a", 0.3953, 0.375, 0.1936], ["S", "4a", 0.4268, 0.0093, 0.1742], ["S", "4a", 0.469, 0.2855, 0.7377]], "relaxed_in": "r²SCAN", "starting_structure": "a measured one from the Crystallography Open Database", "slab": {"atoms": 36, "thickness_A": 17.0, "surface_cell": {"a": 6.7, "b": 7.85, "gamma": 114.1}}}, "values": {"surface_energy_J_per_m2": 0.23, "ionisation_energy_eV": 6.12, "electron_affinity_eV": 4.61, "ionisation_energy_hse06_eV": 6.51, "electron_affinity_hse06_eV": 4.42, "gap_at_face_eV": 1.25, "filled_surface_states_above_valence_top_eV": 0.25, "tensile_surface_stress_averaged_over_directions_N_per_m": -0.3, "outer_atoms_move_out_from_slab_middle_A": {"S": 0.03}}, "ground_state": {"method": "r²SCAN", "program": "dft", "energy_above_hull_meV_per_atom": 4, "magnetic_order": "none"}, "run_times": {"this_property": ["The learned potential PET-OMat, first guess at the structure, which DFT may not use (12 atoms): 13 s on 4 vCPUs (AMD EPYC).", "The learned potential PET-OMat, screening and relaxations of candidate slabs, 5 runs (at most 128 atoms): from 80 s (1 face) to 5.0 min (15 faces) on 16 vCPUs, summing to 11 min.", "r²SCAN relaxation in a fixed cell, 7 runs (cell with vacuum): from 24 s (24 atoms, 9 k-points, 9 steps) to 4.4 min (60 atoms, 24 k-points, 6 steps) on 16 vCPUs, summing to 11 min.", "r²SCAN single point, 9 runs: from 23 s (12 atoms, 48 k-points) to 53 s (12 atoms, 150 k-points) on 4 vCPUs (Intel Xeon), summing to 5.2 min.", "r²SCAN single point, 27 runs: from 19 s (36 atoms, 8 k-points, cell with vacuum) to 9.0 min (72 atoms, 45 k-points, cell with vacuum) on 16 vCPUs, summing to 60 min.", "r²SCAN single point with band energies, 3 runs (cell with vacuum): from 64 s (36 atoms, 9 k-points, bands at 20 k-points) to 7.2 min (60 atoms, 45 k-points, bands at 17 k-points) on 16 vCPUs (Intel Xeon), summing to 13 min.", "r²SCAN single point with band energies (12 atoms, 36 k-points, bands at 1 k-point): 19 s on 4 vCPUs (Intel Xeon).", "HSE06 single point with band energies (12 atoms, 36 k-points, bands at 3 k-points): 17 s on 16 vCPUs (AMD EPYC).", "HSE06 single point, 2 runs (cell with vacuum): 46 s (24 atoms, 4 k-points) and 6.2 min (36 atoms, 8 k-points) on 16 vCPUs (Intel Xeon).", "Together these used 28 vCPU-hours.", "These runs were for 8 cuts of its faces together."]}}